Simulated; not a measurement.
{"formula": "FeThBr6", "space_group": "C2/c", "property": "magnetic ordering temperature, exchange couplings and magnons", "method": {"name": "r²SCAN+U+rVV10 (U = 2.5 eV on Fe) fit to collinear orders' energies, with a classical Monte Carlo", "program": "The DFT code and UppASD 6.0.2", "known_error": "On oxides and fluorides with a U it was mostly too low, and came within a quarter of the measured ordering temperature for 7 of 9 in our first test but only 1 of 11 in a second, where it gave 0.1 to 2 times the measured one, and it was far too high for a ferromagnetic iodide."}, "notes": ["The couplings are from the energies of collinear orders, with the relaxed crystal held. 15 runs were made, in cells of up to 32 atoms. The k-meshes have 8 to 16 points.", "The Curie–Weiss temperature is much rougher than an ordering temperature, and can have the wrong sign where couplings compete.", "A coupling's neighbours are the number of such pairs that an atom of its first site has, on average.", "With the same couplings, quantum spins S would have mean-field and Curie–Weiss temperatures (S + 1)/S times as large as these classical ones.", "With a U the couplings and magnons may still be too strong. Classical spins order too low, which can hide that in the temperature.", "The values leave out spin–orbit coupling.", "The remaining notes are on the crystal's structure and ground state.", "The crystal's structure is within 0.1 Å of space group P-31c.", "In our tests on five chlorides and bromides, the gap in r²SCAN with a U was up to 1.5 eV too narrow.", "r²SCAN+U+rVV10 can choose the wrong magnetic order, or give one to a crystal that really has none.", "With a U, an order of the d orbitals can distort a crystal far more than it really does."], "caution": "Some of these results are doubtful; see the notes after them.", "values": {"neel_temperature_K": 0.9, "mean_field_temperature_K": 1.6, "curie_weiss_temperature_K": -3.3, "model_keeps_the_order": true, "magnon_bandwidth_meV": 0.31, "mean_spins_with_what_they_induce_μB": {"Fe": 4.0}, "chief_couplings": [{"pair": "Fe–Fe", "distance_Å": 6.38, "neighbours": 2, "spins": "opposed", "J_meV": -0.04}, {"pair": "Fe–Fe", "distance_Å": 6.85, "neighbours": 4, "spins": "parallel", "J_meV": -0.01}, {"pair": "Fe–Fe", "distance_Å": 6.87, "neighbours": 2, "spins": "parallel", "J_meV": -0.09}, {"pair": "Fe–Fe", "distance_Å": 9.35, "neighbours": 6, "spins": "opposed", "J_meV": -0.09}]}, "structure": {"cell": {"a": 6.874, "b": 11.857, "c": 12.766, "beta": 90.17}, "sites": [["Fe", "4e", 0, 0.0011, 0.25], ["Th", "4e", 0, 0.6636, 0.25], ["Br", "8f", 0.1527, 0.1574, 0.1276], ["Br", "8f", 0.1548, 0.156, 0.6284], ["Br", "8f", 0.1863, 0.4999, 0.6239]], "relaxed_in": "r²SCAN+U+rVV10 (U = 2.5 eV on Fe)", "starting_structure": "a guess, made by putting other elements into a structure that a learned potential had relaxed, and scaling its cell"}, "ground_state": {"method": "r²SCAN+U+rVV10", "program": "dft", "energy_above_hull_meV_per_atom": 51, "magnetic_order": "antiferromagnetic"}, "notes_on_the_results": {"notes": ["They are fitted to E = −Σ J e·e over pairs of unit vectors, so a positive J favours parallel spins. There are 6 couplings, out to 9.4 Å, which take in those of longer bonds. The fit has no separate term for one bond within that reach, at 9.37 Å, so its coupling is either missing or taken in by others. The fit misses the energies by 0.01 meV per spin, where those energies span 0.63 meV per spin.", "All of one atom's couplings add up to: Fe +0.40 meV. In such a sum each counts as positive where it favours this order. In the model, parallel spins lie 0.63 meV per spin above this order, with the structure held.", "In the model this order is stable against every small turn, so no spiral, canting or other order lies lower.", "The order's stiffness depends on distant couplings, which stand in for all longer ones, so the Monte Carlo's figure is rough. Couplings that oppose this order cancel 36% of those that favour it. The Monte Carlo's figure is sensitive to errors in that share.", "The magnons are from linear spin-wave theory without anisotropy, and long waves travel at 0.32 km/s in the fastest direction and 0.07 in the slowest. But the long waves depend too much on distant couplings for that to be given as a value.", "The remaining notes are on the crystal's structure and ground state.", "The crystal's relaxation began in space group P-31c with 16 atoms in the primitive cell, and didn't keep that symmetry."]}, "run_times": {"this_property": ["r²SCAN+U+rVV10 single point, 2 runs (16 atoms, 16 k-points, spin-polarised): 20 to 31 s each on 4 vCPUs (Intel Xeon).", "r²SCAN+U+rVV10 single point, 13 runs (32 atoms, spin-polarised): from 18 s to 97 s (both of those: 12 k-points) on 16 vCPUs, summing to 9.6 min.", "UppASD, classical Heisenberg Monte Carlo temperature scan with the model's ground state and spin waves (2 spins and 14 couplings per cell, supercells of some thousands of spins): 22 s on 16 vCPUs (AMD EPYC).", "Together these used 2.7 vCPU-hours."]}}